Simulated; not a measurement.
{"formula": "Cd2Cr2O7", "space_group": "P-1", "property": "orbital make-up of the electronic states", "method": {"name": "r²SCAN+U (U = 1 eV on Cr), with Löwdin's projections of the states", "program": "our DFT code", "known_error": "In our tests on eleven compounds of Cr to Ni, VASP's U, which acts on other orbitals than our DFT code's, gave the d states 1 to 9 points more of the valence edge, in one made the lowest empty state another band's, and moved the d states' centre up by up to 0.4 eV and the anion's p down by up to 0.6 in the five where those were compared, while another choice of orbitals often changes a share by 10 to 60% of itself."}, "notes": ["Our DFT code projects the states on free atoms' orbitals, made orthogonal by Löwdin's method, and our own script averages over energy, so counts and shares are approximate.", "A shell's centre is the mean energy of the middle 80% of its filled states, over all its element's atoms, and its marks are the means around their 10% and 90% points. Its count includes its share of the bonds, so a formally empty shell has one too.", "What a shell has below the lowest energy that is counted, as in the 2s bands of N, O and F, is left out, so its count can be short.", "In our tests against measurement (in arXiv:1505.05245 and arXiv:2007.11150), r²SCAN put the d states of Zn and Cd 1.6 to 3.2 eV too high.", "Energies are from the valence-band top, and states are counted down to −12 eV, or −17 for Cd 4d. A shell may have gaps between its marks, so its centre is a mean and needn't be a level. Weight in a distant band can pull a mark far out, and the centre too.", "The U lowers the filled states of the shell that it acts on and raises the empty ones, so these figures depend on its size.", "The shares of the highest filled and the lowest empty state are means over any states that are degenerate with them. Those within 0.3 eV can differ, since a flatter band nearby can outweigh that state.", "The rest of the states lies in shells that aren't named, such as most elements' outer s, or in no orbital, as between the atoms. Most metals' empty p shells aren't projected on, so their neighbours' counts and shares take in part of that weight.", "The remaining notes are on the crystal's structure and ground state.", "r²SCAN+U can choose the wrong magnetic order, or give one to a crystal that really has none."], "caution": "The crystal's structure or ground state is in some doubt; see the notes after the results.", "values": {"filled_shells": {"Cd 4d": {"electrons_per_atom": 9.9, "centre_eV": -7.7, "lower_mark_eV": -8.1, "upper_mark_eV": -5.8}, "Cr 3d": {"electrons_per_atom": 3.9, "centre_eV": -4.63, "lower_mark_eV": -6.7, "upper_mark_eV": -1.0}, "O 2p": {"electrons_per_atom": 4.9, "centre_eV": -3.93, "lower_mark_eV": -6.6, "upper_mark_eV": -1.9}}, "shares_within_0.3_eV_of_the_valence_band_top_percent": {"Cr 3d": 46, "O 2p": 46, "Cd 4d": 1, "the rest": 7}, "shares_within_0.3_eV_of_the_conduction_band_bottom_percent": {"Cr 3d": 54, "O 2p": 36, "Cd 4d": 1, "the rest": 9}, "shares_of_the_highest_filled_state_percent": {"Cr 3d": 48, "O 2p": 43, "Cd 4d": 1, "the rest": 8}, "shares_of_the_lowest_empty_state_percent": {"Cr 3d": 54, "O 2p": 33, "Cd 4d": 1, "the rest": 12}, "other_spins_edge_below_the_valence_band_top_eV": 1.42, "other_spins_edge_above_the_conduction_band_bottom_eV": 0.17, "top_and_bottom_have_opposite_spins": false}, "structure": {"cell": {"a": 6.591, "b": 6.859, "c": 6.961, "alpha": 81.13, "beta": 66.12, "gamma": 80.05}, "sites": [["Cd", "2i", 0.2491, 0.0387, 0.2542], ["Cd", "2i", 0.2488, 0.6478, 0.6553], ["Cr", "2i", 0.212, 0.156, 0.7512], ["Cr", "2i", 0.2811, 0.5507, 0.1479], ["O", "2i", 0.0198, 0.7289, 0.0888], ["O", "2i", 0.123, 0.3497, 0.2446], ["O", "2i", 0.1558, 0.9915, 0.6299], ["O", "2i", 0.2598, 0.7175, 0.3232], ["O", "2i", 0.3599, 0.0384, 0.8847], ["O", "2i", 0.3542, 0.3182, 0.5729], ["O", "2i", 0.4337, 0.5917, 0.8684]], "relaxed_in": "r²SCAN+U (U = 1 eV on Cr)", "starting_structure": "a guess, made by putting other elements into another crystal's structure, and relaxing or resizing it with learned potentials"}, "ground_state": {"method": "r²SCAN+U", "program": "our DFT code", "energy_above_hull_meV_per_atom": 35, "magnetic_order": "ferromagnetic", "kind_of_order_is_decided_in_this_method": false}, "notes_on_the_results": {"notes": ["The remaining notes are on the crystal's structure and ground state.", "The magnetic order is undecided, since the lowest states are too close to rank with confidence.", "The gap depends on the order: in r²SCAN+U and on the same k-points, another state, with opposed spins and no net moment, has a gap that is 0.13 eV wider.", "The electrons with a U may settle in several states, and this is the lowest that a search found in this cell.", "In our tests on oxides of tetravalent or pentavalent Cr, so narrow a gap in r²SCAN with a U was typically a quarter of HSE06's. So it may be several times too narrow, though the only one that we could set against measurement was too wide."]}, "run_times": {"this_property": ["Our DFT code, r²SCAN+U single point with density of states (22 atoms, 5×5×5 k-mesh, 810-point k-mesh for the density of states, spin-polarised): 5.6 min on 16 vCPUs (Intel Xeon)."]}}